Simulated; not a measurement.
{"title": "A matched pair for the selective deposition of Mo: MoCl₅, with phenol as the inhibitor, on Mo(110) and on Si₃N₄", "precursor": "MoCl₅ [molybdenum pentachloride]", "inhibitor": "phenol", "series": ["Selective deposition: MoCl₅ [molybdenum pentachloride], after each inhibitor, on two surfaces. The first is bare Mo(110), and the second is amorphous Si₃N₄ with 4.3 NH₂ and 4.3 NH per nm²"], "method": "Plane-wave PAW DFT, on periodic slabs. Learned potentials quenched any glass and proposed the poses and paths, and r²SCAN+rVV10 refined the lowest, so it gives the structures, bond lengths and charges. The other functionals' energies are single points on those structures, with hybrids only where the slab has a gap. A lower pose or path may exist, and only a few sorts of first reaction were searched. On a layer those were up to three sorts at what is left of the surface, and one attack on the inhibitor.", "known_errors": "Such calculations failed our test of whether they predict a measured selectivity. A kinetic rule, which we fixed beforehand, turned their energies into a call of growth on one surface, on the other, or with no selectivity. It was right for 22 of 50 published cases (44%), where always saying “no selectivity” is right for 25. Of the 25 selective cases it got 6 and had 3 backwards, and it called 9 of the other 25 selective. Where all the functionals agreed it was right for 19 of 38. On 24 further cases it got 11, as does that same guess. This tests the slabs, the energies and that rule together, and says nothing of any one energy's accuracy. The simpler comparisons of rates that are given here weren't tested themselves, and neither they nor the methods' agreement should be read as a forecast of whether or where a film grows. Each surface is one small, ideal patch, which is taken to stay as it is. A rate is that of the most reactive site that was found, however scarce, so a face with few such sites can seem as reactive as one with many. Steps, grain boundaries, dirt, later reactions, the precursor's decomposition in the gas and the growth of nuclei are left out, so a ratio of first steps' rates isn't a film's selectivity. This method's transition states missed our check against measurements: r²SCAN+rVV10 put 18 of 19, mostly of small molecules on silicon and metals, lower against the gas than experiments do, and was off by 0.38 eV on average (76% of their mean size, or 3.7 decades in a rate at 250 °C), and rev-vdW-DF2 by 0.30 eV (59%). A second check judged r²SCAN+rVV10's mean errors by pass marks that we fixed beforehand. Its measurements are mostly of small molecules, and its desorptions mostly of weakly bound ones, near 200 K. The 55 free-energy barriers to desorption from metals were 22% off, mostly too high, which passes, but is no better than guessing one value for all (rev-vdW-DF2 was 30% off, mostly too low, and misses). Without Au and Ag r²SCAN+rVV10's error is 32%, which would miss. The 31 on bare oxides and graphite were 18% off, which passes (rev-vdW-DF2 was 29% off, and misses). The 20 prefactors of desorption were 1.5 decades off, mostly too high, which only just passes, but is no better than guessing one value for all. The 16 free-energy barriers to a first reaction on metals were 26% off, mostly too low, which misses (rev-vdW-DF2 was 26% off, mostly too low, and misses). The 14 free-energy barriers to a layer's decomposition on metals were 51% off, mostly too high, which misses, and is no better than guessing one value for all (rev-vdW-DF2 was 50% off, and misses). The worst was four times too high, in a perfect layer that left its fragments no free site, and 3 more layers gave no value. The 10 chances that a precursor reacts at a collision were 4.2 decades off, too high in 8, which misses, and is no better than guessing one value for all (rev-vdW-DF2 was 4.0 decades off, too high in 8, and misses). About half of those references are our estimates from the dose that saturates a face, whereas the calculation is for its best site. The 12 chances that H₂ or CH₄ reacts at a collision with a metal were 1.6 decades off, too high in 12, which passes (rev-vdW-DF2 was 1.0 decades off, too high in 10, and passes). The 43 full layers' densities were 27% off, which misses. On metals the outcome was right for 42 of 43 molecules that react on heating, and 18 of 27 that leave whole, which misses. Another 5 of its slowest cases hadn't ended. No rate was checked for a precursor of Mo, Ru or Hf, on a native oxide, or for any precursor on a layer. The Si₃N₄ slab isn't in its lowest form. The values here count from the slab as it was prepared, unless they say otherwise.", "definitions": "Energies are electronic ones, in eV, with no zero-point term. A binding energy, a top and a reaction energy count from the surface and the molecule apart, and are negative where they lie lower. A reaction's top is its highest saddle, or what stands in for one, and its products may lie higher still. Its barrier is that top above the whole molecule's bound state, as it's given. No barrier was searched between that state and the gas or a path's start, so the desorption barrier is taken as the binding's size. A reaction's values are those of the site where its path was followed, and its product may lie lower at another. A table of the fastest reaction's rates takes each method's own fastest at each temperature. But on a layer each reaction's way in from the gas was followed too, and gives the top where it's the harder step. A star marks what is bound to the surface, and ·H a molecule or ligand that has taken up a hydrogen.", "rates": {"about": "Rates are by transition-state theory, from each named method's energies on r²SCAN+rVV10's structures, with a value for each temperature. The spread is the range of the methods' logarithms. rev-vdW-DF2 and optB88-vdW are close kin, so their agreement shows little. Gases are ideal, with their translation, rigid rotation, symmetry number and spin. Calculated vibrations are r²SCAN+rVV10's harmonic ones, of the whole molecule and of the surface's light atoms that it engages. A small imaginary one counts as real, and any under 50 cm⁻¹ is raised to that. Vibrations from the clean face are r²SCAN+rVV10's harmonic ones for the same sort of state without the inhibitor, so they leave out any entropy that crowding takes. Estimated vibrations come from a rule of ours, which turns a gas's rigid motions into soft vibrations and is fitted to calculated ones, so their prefactors are only typical ones. On 919 calculated states, most of them outside that fit, it misses the free energy's thermal part by 12% on average (about 13-fold in a rate at 280 °C), and by far more with bulky ligands, so it's shifted to match a like calculated state where there is one. Every site is taken to cover 0.2 nm², to match the calculated one, to ignore its neighbours and to trap each molecule that strikes it while it's empty. Desorption follows from that by detailed balance. “At once” marks a constant over kT/h, about 10¹³ s⁻¹, where this theory fails and no spread is given. A reaction's rate is how fast an unreacted site is converted for good, if that were its only reaction. A product can fall back until its by-product leaves, or until a further step uses it up, which is assumed to take a second. Only the time that a site spends unreacted is counted, so a rate can exceed that step's. A reaction with no barrier, whose product lies below the bound molecule, is taken straight from the gas, with no wait as that molecule, so its rate is an upper limit. An H atom that splits off an arriving molecule on a metal is assumed not to return. The rate includes the wait for a molecule, so it can't exceed the collisions, and methods that all reach that limit may still differ on the barrier. Tunnelling, other conformers and a weakly bound molecule's free gliding are left out, so the spread isn't the whole error. These are single steps on an ideal face, and not rates of growth.", "celsius": [250, 400, 550], "pressures_Pa": {"inhibitor": 100}}, "surfaces": {"Mo(110)": {"is": "bare Mo(110)", "work_function_eV": {"r²SCAN+rVV10": 4.74}}, "Si₃N₄": {"is": "amorphous Si₃N₄ with 4.3 NH₂ and 4.3 NH per nm²", "note": "This is one patch of 1.2 nm² of one glass, whose sites differ from each other and from other patches'. Its top has tetrahedra that share an edge, which may be unusually reactive.", "slab's_band_edges_from_the_vacuum_eV": {"r²SCAN+rVV10": {"highest_filled": -4.53, "lowest_empty": -0.76}, "HSE06-D3(BJ)": {"highest_filled": -5.15, "lowest_empty": -0.75}}}}, "precursor_on_the_clean_surfaces": {"Mo(110)": {"cell": "1.12 nm², 64 atoms before the gas, 3×3 k-points and 510 eV", "doubts": ["Some of these results are doubtful; see the notes after them."], "whole_molecule": {"held_by": "4 bonds between its Mo and the face's Mo and 8 bonds between its Cl and the face's Mo", "shortest_distances_Å": {"its Mo to the face's Mo": 2.58, "its Cl to the face's Mo": 2.41}, "its_most_stretched_bond": "Mo–Cl, by 16%", "bader_charge_of_the_bound_molecule_e": -1.8, "binding_energy_eV": {"r²SCAN+rVV10": -6.78, "rev-vdW-DF2": -6.31, "optB88-vdW": -6.23, "spread": "0.55 eV (8%)"}, "vibrations": "calculated", "desorption": {"log10_prefactor_per_second_at_400_C": 17.4, "log10_rate_constant_per_second": {"r²SCAN+rVV10": [-46.6, -32.3, -23.3], "rev-vdW-DF2": [-42.0, -28.8, -20.4], "optB88-vdW": [-41.3, -28.2, -19.9], "spread": [5.3, 4.1, 3.4]}}}, "fastest_reaction_by_r²SCAN+rVV10_at_400_C": {"equation": "MoCl₅ → MoCl₄* + Cl*", "doubts": ["Some of these results are doubtful; see the notes after them."], "sort": "scission of its Mo–Cl bond", "bader_charge_of_the_gas's_atoms_at_its_end_e": -2.19, "reaction_energy_eV": {"r²SCAN+rVV10": -7.56, "rev-vdW-DF2": -6.98, "optB88-vdW": -6.85, "spread": "0.71 eV (9%)"}, "vibrations": "calculated", "notes_on_the_results": {"doubts": ["No barrier was found on the path to its product, so its rate is an upper limit."]}}, "notes_on_the_results": {"doubts": ["The search for poses also met a reacted state (MoCl₅ → MoCl₃* + Cl* + Cl*) at about -7.7 eV in r²SCAN+rVV10, below the bound molecule and every product on the surface that is given. No path to it is given, so the molecule may be held more firmly than these values and rates suggest."]}}, "Si₃N₄": {"cell": "1.16 nm², 105 atoms before the gas, 1×1 k-points and 510 eV", "doubts": ["Some of these results are doubtful; see the notes after them."], "whole_molecule": {"held_by": "1 bond between its Mo and the face's N and 2 hydrogen bonds between its Cl and the face's H", "shortest_distances_Å": {"its Mo to the face's N": 1.88, "its Cl to the face's H": 2.08}, "its_most_stretched_bond": "Mo–Cl, by 10%", "bader_charge_of_the_bound_molecule_e": -0.68, "binding_energy_eV": {"r²SCAN+rVV10": -2.49, "rev-vdW-DF2": -2.27, "optB88-vdW": -2.47, "HSE06-D3(BJ)": -2.83, "spread": "0.56 eV (22%)"}, "vibrations": "calculated", "desorption": {"log10_prefactor_per_second_at_400_C": 18.3, "log10_rate_constant_per_second": {"r²SCAN+rVV10": [-4.3, 0.8, 3.9], "rev-vdW-DF2": [-2.2, 2.4, 5.2], "optB88-vdW": [-4.1, 0.9, 4.1], "HSE06-D3(BJ)": [-7.5, -1.8, 1.9], "spread": [5.3, 4.2, 3.3]}}}, "fastest_reaction_by_r²SCAN+rVV10_at_400_C": {"equation": "N–H* + MoCl₅ → N–MoCl₄* + HCl", "sort": "exchange of its Cl with the face's N–H", "lengths_at_its_top_Å": {"N–H, parting": 3.25, "Mo–Cl, parting": 3.53, "Mo–N, forming": 1.92}, "vibrations": "calculated", "log10_prefactor_per_second_at_400_C": 12.4, "notes_on_the_results": {"doubts": ["At its path's end the HCl has given its proton to another atom, so its desorption energy includes its forming again."]}}, "other_reactions": [{"equation": "MoCl₅ → MoCl₅*, with new covalent bonds", "r²SCAN+rVV10": {"reaction_energy_eV": -1.59}, "notes_on_the_results": {"doubts": ["At 400 °C its product mostly falls back."]}}], "notes_on_the_results": {"doubts": ["One of the face's protons moved to, or well towards, another atom under the bound molecule. The binding includes that, and no barrier to it was searched for."]}}}, "inhibitor_on_the_clean_surfaces": {"Mo(110)": {"cell": "1.12 nm², 64 atoms before the gas, 3×3 k-points and 540 eV", "whole_molecule": {"held_by": "10 bonds between its C and the face's Mo and 1 bond between its O and the face's Mo", "shortest_distances_Å": {"its C to the face's Mo": 2.2, "its O to the face's Mo": 2.39}, "its_most_stretched_bond": "C–C, by 5%", "bader_charge_of_the_bound_molecule_e": -1.02, "binding_energy_eV": {"r²SCAN+rVV10": -3.0, "rev-vdW-DF2": -2.68, "optB88-vdW": -2.48, "spread": "0.52 eV (17%)"}, "vibrations": "calculated", "desorption": {"log10_prefactor_per_second_at_400_C": 18.3, "log10_rate_constant_per_second": {"r²SCAN+rVV10": [-10.5, -4.0, 0.0], "rev-vdW-DF2": [-7.4, -1.7, 1.9], "optB88-vdW": [-5.5, -0.2]}}}, "fastest_reaction_by_r²SCAN+rVV10_at_400_C": {"equation": "phenol → OPh* + H*, by O–H scission", "doubts": ["Some of these results are doubtful; see the notes after them."], "sort": "scission of its O–H bond", "lengths_at_its_top_Å": {"O–H, parting": 1.24}, "bader_charge_of_the_gas's_atoms_at_its_end_e": -1.77, "barrier_eV": {"r²SCAN+rVV10": 0.36, "rev-vdW-DF2": 0.33, "optB88-vdW": 0.35, "spread": "0.03 eV (8%)"}, "top_eV": {"r²SCAN+rVV10": -2.64, "rev-vdW-DF2": -2.35, "optB88-vdW": -2.12, "spread": "0.52 eV (20%)"}, "vibrations": "calculated", "log10_prefactor_per_second_at_400_C": 12.9, "notes_on_the_results": {"doubts": ["Its reaction energy is that of a lower form of the product, to which no way was calculated."]}}, "log10_rate_of_the_fastest_reaction_per_site_per_second": {"r²SCAN+rVV10": [5.4, 5.3, 5.3], "rev-vdW-DF2": [5.4, 5.3, 5.3], "optB88-vdW": [5.4, 5.3, 5.3], "spread": [0.0, 0.0, 0.0]}, "other_reactions": [{"equation": "phenol → C₆H₅O* + H*, by C–H scission"}]}, "Si₃N₄": {"cell": "1.16 nm², 105 atoms before the gas, 1×1 k-points and 540 eV", "whole_molecule": {"held_by": "1 hydrogen bond between its H and the face's N and 1 hydrogen bond between its O and the face's H", "shortest_distances_Å": {"its H to the face's N": 1.67, "its O to the face's H": 2.2}, "its_most_stretched_bond": "O–H, by 5%", "bader_charge_of_the_bound_molecule_e": -0.07, "binding_energy_eV": {"r²SCAN+rVV10": -1.11, "rev-vdW-DF2": -1.01, "optB88-vdW": -1.17, "HSE06-D3(BJ)": -1.19, "ωB97M-V": -1.09, "spread": "0.18 eV (16%)"}, "vibrations": "calculated", "desorption": {"log10_prefactor_per_second_at_400_C": 17.6, "log10_rate_constant_per_second": {"r²SCAN+rVV10": [8.0, 10.2, 11.5], "rev-vdW-DF2": [8.9, 10.9, 12.1], "optB88-vdW": [7.5, 9.7, 11.2], "HSE06-D3(BJ)": [7.3, 9.6, 11.0], "ωB97M-V": [8.2, 10.3, 11.6], "spread": [1.3, 1.1]}}}, "fastest_reaction_by_r²SCAN+rVV10_at_400_C": {"equation": "NH₂* + phenol → OPh* + NH₃", "sort": "condensation of its O–H with the face's N–H group", "lengths_at_its_top_Å": {"O–H, parting": 1.81, "H–N, forming": 1.03, "Si–O, forming": 2.37}, "barrier_eV": {"r²SCAN+rVV10": 1.25, "rev-vdW-DF2": 1.13, "optB88-vdW": 1.16, "HSE06-D3(BJ)": 1.25, "ωB97M-V": 1.29, "spread": "0.16 eV (13%)"}, "top_eV": {"r²SCAN+rVV10": 0.14, "rev-vdW-DF2": 0.12, "optB88-vdW": 0.0, "HSE06-D3(BJ)": 0.07, "ωB97M-V": 0.19, "spread": "0.19 eV (136%)"}, "reaction_energy_with_the_by_product_in_the_gas_eV": {"r²SCAN+rVV10": -0.73, "rev-vdW-DF2": -0.69, "optB88-vdW": -0.79, "HSE06-D3(BJ)": -0.76, "ωB97M-V": -0.78, "spread": "0.10 eV (14%)"}, "desorption_barrier_of_the_by_product_eV": {"r²SCAN+rVV10": 0.51, "rev-vdW-DF2": 0.48, "optB88-vdW": 0.54, "HSE06-D3(BJ)": 0.54, "ωB97M-V": 0.51, "spread": "0.06 eV (12%)"}, "vibrations": "calculated and estimated", "log10_prefactor_per_second_at_400_C": 12.4}, "log10_rate_of_the_fastest_reaction_per_site_per_second": {"r²SCAN+rVV10": [-1.8], "rev-vdW-DF2": [-1.8, -1.7], "optB88-vdW": [-0.8, -0.8, -0.6], "HSE06-D3(BJ)": [-1.3, -1.3, -1.1], "ωB97M-V": [-2.3, -2.2, -1.8]}, "other_reactions": [{"equation": "phenol → OPh* + H*, by O–H scission, opening one of the face's Si–N bonds", "notes_on_the_results": {"doubts": ["At 400 °C its product mostly falls back."]}}]}}, "inhibitor_layers": {"Mo(110)": {"form": "a layer of C₆H₅O from phenol, held by O–Mo and C–Mo bonds (phenol → C₆H₅O* + ½ H₂)", "doubts": ["Some of these results are doubtful; see the notes after them."], "molecules_in_the_cell": 4, "molecules_per_nm2": 2.6, "height_Å": 2.8, "bonds_to_the_face": {"O–Mo": {"mean_Å": 2.19}, "C–Mo": {"for_each_molecule": 9.0, "mean_Å": 2.46}}, "share_of_the_face_hidden_from_above": 0.92, "widest_opening_from_above_Å": 1.2, "widest_opening_with_one_missing_Å": 5.4, "energy_of_adding_the_first_eV": {"r²SCAN+rVV10": -3.28, "rev-vdW-DF2": -3.04, "optB88-vdW": -2.85, "spread": "0.43 eV (13%)"}, "notes_on_the_results": {"doubts": ["The program warned of the cell with 5 molecules (density in vacuum)."]}}, "Si₃N₄": {"form": "a layer of C₆H₅O and H from phenol, held by O–Si bonds, in which each molecule has opened one of the face's own bonds (phenol → C₆H₅O* + H*)", "doubts": ["Some of these results are doubtful; see the notes after them."], "molecules_in_the_cell": 2, "molecules_per_nm2": 1.7, "height_Å": 4.6, "bonds_to_the_face": {"O–Si": {"for_each_molecule": 1.0, "mean_Å": 1.67}}, "share_of_the_face_hidden_from_above": 0.52, "widest_opening_from_above_Å": 4.8, "widest_opening_with_one_missing_Å": 8.1, "face's_protons_left_in_the_cell": {"N–H": 17}, "energy_of_adding_the_first_eV": {"r²SCAN+rVV10": -1.89, "rev-vdW-DF2": -1.61, "optB88-vdW": -1.81, "HSE06-D3(BJ)": -1.89, "ωB97M-V": -1.92, "spread": "0.31 eV (16%)"}, "notes_on_the_results": {"doubts": ["Its first molecule's energy is -1.89 eV in r²SCAN+rVV10, where the separate calculation of its reactions on the clean face gave -1.45, at another site or in another pose or cell."]}}}, "precursor_on_a_full_layer": {"Mo(110)": {"cell": "1.54 nm², with 136 atoms in the slab and its layer, 2×2 k-points and a cutoff of 540 eV", "doubts": ["Some of these results are doubtful; see the notes after them."], "whole_molecule": {"held_by": "the charge that it has traded with the surface, with no bond or hydrogen bond, going by distances", "shortest_distances_Å": {"its Cl to an inhibitor's H": 2.45}, "height_of_its_Mo_above_the_undisturbed_layer's_highest_heavy_atom_Å": 3.6, "bader_charge_of_the_bound_molecule_e": -0.79, "binding_energy_eV": {"r²SCAN+rVV10": -1.66, "rev-vdW-DF2": -1.24, "optB88-vdW": -1.43, "spread": "0.42 eV (25%)"}, "vibrations": "estimated", "desorption": {"log10_prefactor_per_second_at_400_C": 16.8, "log10_rate_constant_per_second": {"r²SCAN+rVV10": [2.2, 5.5, 7.5], "rev-vdW-DF2": [6.3, 8.7, 10.2], "optB88-vdW": [4.5, 7.2, 9.0], "spread": [4.1, 2.7]}}}, "fastest_reaction_by_r²SCAN+rVV10_at_400_C": {"equation": "MoCl₅ → MoCl₄* + Cl*", "doubts": ["Some of these results are doubtful; see the notes after them."], "sort": "scission of its Mo–Cl bond", "lengths_at_its_top_Å": {"Mo–Cl, parting": 2.55}, "barrier_eV": {"r²SCAN+rVV10": 0.49, "rev-vdW-DF2": 0.67, "optB88-vdW": 0.73, "spread": "0.24 eV (49%)"}, "top_eV": {"r²SCAN+rVV10": -1.18, "rev-vdW-DF2": -0.57, "optB88-vdW": -0.7, "spread": "0.61 eV (52%)"}, "reaction_energy_eV": {"r²SCAN+rVV10": -1.26, "rev-vdW-DF2": -0.64, "optB88-vdW": -0.79, "spread": "0.62 eV (49%)"}, "vibrations": "from the clean face and estimated", "log10_prefactor_per_second_at_400_C": 12.0, "notes_on_the_results": {"doubts": ["By r²SCAN+rVV10 at 400 °C its product mostly falls back, so its rate rests on the assumed further step, and would be higher if that is quicker."]}}, "log10_rate_of_the_fastest_reaction_per_site_per_second": {"r²SCAN+rVV10": [-5.0, -5.6, -7.1], "rev-vdW-DF2": [-9.1, -10.2, -10.9], "optB88-vdW": [-7.8, -9.1]}, "other_reactions": [{"equation": "[C₆H₅O]* + MoCl₅ → Cl* + [C₆H₅O]MoCl₄*, where the inhibitor's group is in square brackets", "r²SCAN+rVV10": {"reaction_energy_eV": -0.97}, "notes_on_the_results": {"doubts": ["At 400 °C its product mostly falls back."]}}], "notes_on_the_results": {"doubts": ["The bound precursor is partly or wholly an ion, with no bond to the face or the layer. Such ions repel, so this binding holds only for about one to a cell, and doesn't show that they would fill the sites. No hybrid checked that transfer of charge, which semilocal functionals tend to overstate."]}}, "Si₃N₄": {"note": "These take the layer as given, though r²SCAN+rVV10 doesn't show it to stay at 400 or 550 °C.", "cell": "1.16 nm², with 131 atoms in the slab and its layer, 1×1 k-points and a cutoff of 540 eV", "not_searched": ["The clean face's reaction MoCl₅ → MoCl₅*, with new covalent bonds wasn't searched here."], "whole_molecule": {"held_by": "bonding of its Mo to the face's N and hydrogen bonding of its Cl to the face's H", "shortest_distances_Å": {"its Cl to the face's H": 2.43, "its Mo to the face's N": 2.33}, "height_of_its_Mo_above_the_undisturbed_layer's_highest_heavy_atom_Å": -2.0, "bader_charge_of_the_bound_molecule_e": -0.31, "binding_energy_eV": {"r²SCAN+rVV10": -1.58, "optB88-vdW": -1.7, "HSE06-D3(BJ)": -1.73}, "vibrations": "estimated", "desorption": {"log10_prefactor_per_second_at_400_C": 19.2, "log10_rate_constant_per_second": {"r²SCAN+rVV10": [4.2, 7.5, 9.7], "rev-vdW-DF2": [5.9, 8.9, 10.8], "optB88-vdW": [3.0, 6.7, 8.9], "HSE06-D3(BJ)": [2.7, 6.4, 8.7], "spread": [2.5, 2.1]}}}, "fastest_reaction_by_r²SCAN+rVV10_at_400_C": {"equation": "N–H* + MoCl₅ → N–MoCl₄* + HCl", "sort": "exchange of its Cl with the face's N–H", "lengths_at_its_top_Å": {"N–H, parting": 1.74, "Mo–Cl, parting": 3.83, "Mo–N, forming": 2.0}, "barrier_eV": {"r²SCAN+rVV10": 1.02, "rev-vdW-DF2": 0.96, "optB88-vdW": 1.01}, "top_eV": {"r²SCAN+rVV10": -0.56, "rev-vdW-DF2": -0.44, "optB88-vdW": -0.68, "HSE06-D3(BJ)": -0.89, "spread": "0.45 eV (80%)"}, "reaction_energy_with_the_by_product_in_the_gas_eV": {"r²SCAN+rVV10": -0.55, "rev-vdW-DF2": -0.46, "optB88-vdW": -0.64, "HSE06-D3(BJ)": -0.88, "spread": "0.42 eV (76%)"}, "desorption_barrier_of_the_by_product_eV": {"r²SCAN+rVV10": 0.47, "rev-vdW-DF2": 0.44, "optB88-vdW": 0.51, "HSE06-D3(BJ)": 0.48, "spread": "0.07 eV (15%)"}, "vibrations": "calculated and from the clean face and estimated", "log10_prefactor_per_second_at_400_C": 13.2}, "log10_rate_of_the_fastest_reaction_per_site_per_second": {"r²SCAN+rVV10": [3.0, 2.0, 1.3], "rev-vdW-DF2": [2.1, 1.2, 0.6], "optB88-vdW": [3.3, 3.0, 2.1], "HSE06-D3(BJ)": [4.1, 4.0, 3.3], "spread": [2.0, 2.8, 2.7]}}}, "precursor_on_a_layer_with_one_molecule_missing": {"Mo(110)": {"cell": "1.54 nm², with 124 atoms in the slab and its layer, 2×2 k-points and a cutoff of 540 eV", "whole_molecule": {"held_by": "bonding of its Mo to the face's Mo and bonding of its Cl to the face's Mo", "shortest_distances_Å": {"its Mo to the face's Mo": 2.63, "its Cl to the face's Mo": 2.45}, "height_of_its_Mo_above_the_undisturbed_layer's_highest_heavy_atom_Å": 0.0, "bader_charge_of_the_bound_molecule_e": -1.72, "binding_energy_eV": {"r²SCAN+rVV10": -6.32, "rev-vdW-DF2": -5.74, "optB88-vdW": -5.66, "spread": "0.66 eV (10%)"}, "vibrations": "estimated", "desorption": {"log10_prefactor_per_second_at_400_C": 18.1, "log10_rate_constant_per_second": {"r²SCAN+rVV10": [-41.5, -28.2, -19.8], "rev-vdW-DF2": [-36.0, -23.9, -16.3], "optB88-vdW": [-35.2, -23.3, -15.8], "spread": [6.3, 4.9, 4.0]}}}, "reactions": "No further reaction was searched, since in the learned potential the precursor reacts freely with the face itself. The products of scission of its Mo–Cl bond didn't keep their bonds as DFT relaxed them."}, "Si₃N₄": {"note": "These take the layer as given, though r²SCAN+rVV10 doesn't show it to stay at 400 or 550 °C.", "cell": "1.16 nm², with 118 atoms in the slab and its layer, 1×1 k-points and a cutoff of 540 eV", "not_searched": ["The clean face's reaction MoCl₅ → MoCl₅*, with new covalent bonds wasn't searched here."], "whole_molecule": {"held_by": "bonding of its Mo to the face's N and hydrogen bonding of its Cl to the face's H", "shortest_distances_Å": {"its Cl to the face's H": 2.35, "its Mo to the face's N": 2.33}, "height_of_its_Mo_above_the_undisturbed_layer's_highest_heavy_atom_Å": -2.4, "bader_charge_of_the_bound_molecule_e": -0.4, "binding_energy_eV": {"r²SCAN+rVV10": -1.56, "rev-vdW-DF2": -1.41, "optB88-vdW": -1.7, "HSE06-D3(BJ)": -1.74, "spread": "0.33 eV (21%)"}, "vibrations": "estimated", "desorption": {"log10_prefactor_per_second_at_400_C": 19.2, "log10_rate_constant_per_second": {"r²SCAN+rVV10": [4.8, 8.0, 10.1], "rev-vdW-DF2": [6.3, 9.2, 11.0], "optB88-vdW": [3.5, 7.0, 9.3], "HSE06-D3(BJ)": [3.1, 6.7, 9.0], "spread": [2.5, 2.0]}}}, "fastest_reaction_by_r²SCAN+rVV10_at_400_C": {"equation": "N–H* + MoCl₅ → N–MoCl₄* + HCl", "sort": "exchange of its Cl with the face's N–H", "lengths_at_its_top_Å": {"N–H, parting": 1.05, "Mo–Cl, parting": 3.14, "Mo–N, forming": 2.19}, "barrier_eV": {"r²SCAN+rVV10": 0.63, "rev-vdW-DF2": 0.6, "optB88-vdW": 0.64, "HSE06-D3(BJ)": 0.57, "spread": "0.07 eV (11%)"}, "top_eV": {"r²SCAN+rVV10": -0.93, "rev-vdW-DF2": -0.81, "optB88-vdW": -1.06, "HSE06-D3(BJ)": -1.18, "spread": "0.37 eV (40%)"}, "reaction_energy_with_the_by_product_in_the_gas_eV": {"r²SCAN+rVV10": -0.92, "rev-vdW-DF2": -0.82, "optB88-vdW": -1.01, "HSE06-D3(BJ)": -1.26, "spread": "0.44 eV (48%)"}, "desorption_barrier_of_the_by_product_eV": {"r²SCAN+rVV10": 0.35, "rev-vdW-DF2": 0.27, "optB88-vdW": 0.35, "HSE06-D3(BJ)": 0.34, "spread": "0.08 eV (23%)"}, "vibrations": "calculated and from the clean face and estimated", "log10_prefactor_per_second_at_400_C": 13.2}, "log10_rate_of_the_fastest_reaction_per_site_per_second": {"r²SCAN+rVV10": [4.1, 3.8, 2.9], "rev-vdW-DF2": [4.0, 3.1, 2.2], "optB88-vdW": [4.1, 4.0, 3.6], "HSE06-D3(BJ)": [4.1, 4.1, 3.9], "spread": [0.1, 1.0, 1.7]}}}, "comparison": {"about": "These are calculated steps on ideal slabs, and no forecast of whether or where a film grows, even where the methods agree. A rule that we built on such steps called 22 of 50 published cases of selective deposition rightly (44%), where always saying “no selectivity” gets 25. What follows comes from the same states as the rates above. The precursor's uptake is how often an empty site gains it for at least a second. Where the bound molecule stays that long, every collision is assumed to count, less any that a calculated saddle before that state turns back. Otherwise it's the collisions times the chance of its likeliest reaction that leaves its central atom there. It has a range where a product can fall back or carry that atom off, or where the whole molecule, if it ignored its neighbours, would fill most sites but leaves within a second, as the further step that uses that state up takes a second or no time. Where r²SCAN+rVV10 has a by-product leave within that second, its calculated exit is the further step, and gives no range. By our own criterion the inhibitor stays where a lone molecule takes the layer's form within 100 s at 100 Pa, and then can't return to the gas within a second. A form that loses an H to a metal, or an acidic one to a bare metallic nitride's N or a metal's adsorbed O (whose hop to the metal is assumed), stays instead unless it's over 0.2 eV uphill in free energy, with that H adsorbed or gone as H₂ at 0.1 Pa, and always where we lack the H's energy. The layer is then taken to be complete, unless heat removes one of its molecules, or takes one over the top of a scission on a metal (other than a β hydrogen's), within a second, which may only thin it, and the precursor then has no rate. Nor has it where a form that wouldn't last crosses such a top, or loses one of two fragments other than H, sooner than it returns to the gas. Otherwise, where no form stays the surface is taken to be clean, though a few molecules may still break there, and where only another form does, whose layer wasn't calculated, the precursor has no rate. A layer is full by our own cut-off on what a further molecule gains, and a missing molecule's site is as it was before the inhibitor came. Further bonds, cross-links and reactions of a molecule's leftover ligands are left out, and only a few sorts of loss were searched. A form that has given off a by-product is assumed not to return, though on a hydroxylated oxide it might, by taking a neighbouring OH's proton.", "the_inhibitor's_fate": {"Mo(110)": {"note": "These leave out its decomposition, which has no calculated rate.", "r²SCAN+rVV10": ["stays unless it decomposes", "stays unless it decomposes", "stays unless it decomposes"], "rev-vdW-DF2": ["stays unless it decomposes", "stays unless it decomposes", "stays unless it decomposes"], "optB88-vdW": ["stays unless it decomposes", "stays unless it decomposes", "stays unless it decomposes"]}, "Si₃N₄": {"note": "These leave out its decomposition, which has no calculated rate.", "r²SCAN+rVV10": ["stays", "stays in another form", "stays in another form"], "rev-vdW-DF2": ["stays", "stays in another form", "stays in another form"], "optB88-vdW": ["stays", "stays in another form", "stays in another form"], "HSE06-D3(BJ)": ["stays", "stays in another form", "stays in another form"], "ωB97M-V": ["reacts too slowly to stay", "has no known fate (its layer's energies and a lone molecule's disagree)", "stays in another form"]}}, "log10_of_the_precursor's_uptake_on_Mo(110)_over_that_on_Si₃N₄": {"without the inhibitor": {"r²SCAN+rVV10": [0.0, 0.1, 0.5], "rev-vdW-DF2": [0.0, 0.5, "0.4 to 1.4"], "optB88-vdW": [0.0, 0.0]}}, "at_400_C": {"the inhibitor": "By r²SCAN+rVV10, on Mo(110) the inhibitor stays unless it decomposes, and on Si₃N₄ it stays in another form. On Mo(110) no rate is given for the layer's loss by heat or H₂. By ωB97M-V, on Si₃N₄ it has no known fate (its layer's energies and a lone molecule's disagree). The film's own surface is like Mo(110), so in this model further doses of the inhibitor would fare on the film as they do there.", "without the inhibitor": "By r²SCAN+rVV10, on Mo(110) the precursor binds by 6.8 eV and stays, and is assumed to be taken up at every collision, which is an upper limit, as any barrier on its way in is left out. On Si₃N₄ the precursor is taken up by reacting (N–H* + MoCl₅ → N–MoCl₄* + HCl), at about 10^4 s⁻¹. On Si₃N₄ that uptake is an empty site's, but most sites hold the whole molecule, and so react at about 10^2 s⁻¹. Its calculated uptake is within tenfold on the two by all 3 methods. It's over 1 s⁻¹ on both by all 3 methods."}}, "run_times": {"about": "Measured hours of all the calculations that this pair draws on, most of which other records share. A card is a GPU.", "programs": ["dft", "dft", "PET-MAD-S 1.6.0", "simple-dftd3 1.7"], "r²SCAN+rVV10": {"core_hours": 1081.56}, "rev-vdW-DF2": {"core_hours": 91.05}, "optB88-vdW": {"core_hours": 105.81}, "HSE06-D3(BJ)": {"core_hours": 35.31, "card_hours": 0.07}, "ωB97M-V": {"core_hours": 52.68, "card_hours": 0.01}, "searches, and other runs": {"core_hours": 337.54, "card_hours": 0.26}}}